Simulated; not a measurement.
{"formula": "ScPSe2S2", "space_group": "P-1", "property": "band gap", "method": {"name": "HSE06, without phonons or spin–orbit coupling, but for the values that name the coupling", "program": "dft", "known_error": "In our tests on 150 semiconductors to which it gave 1 to 4 eV, HSE06 missed the measured gap by 0.3 eV on average, and was up to about 1 eV too narrow in ionic ones."}, "notes": ["Coordinates of k are in the reciprocal axes of the conventional cell."], "structure": {"cell": {"a": 6.437, "b": 6.606, "c": 6.938, "alpha": 84.02, "beta": 88.75, "gamma": 78.58}, "sites": [["Sc", "2i", 0.2077, 0.1918, 0.0655], ["P", "2i", 0.3136, 0.7714, 0.8152], ["Se", "2i", 0.0689, 0.0559, 0.7385], ["Se", "2i", 0.4102, 0.2715, 0.3719], ["S", "2i", 0.1261, 0.5531, 0.8098], ["S", "2i", 0.4148, 0.7874, 0.0916]], "relaxed_in": "r²SCAN+rVV10", "starting_structure": "a calculated one from the Open Quantum Materials Database"}, "values": {"band_gap_eV": 2.23, "gap_type": "indirect", "valence_top_at": "zone-boundary point k = (0.5, 0, 0)", "conduction_bottom_at": "Γ", "least_direct_gap_eV": 2.32, "least_direct_gap_at": "Γ", "band_gap_with_spin_orbit_eV": 2.23}, "ground_state": {"method": "r²SCAN+rVV10", "program": "dft", "energy_above_hull_meV_per_atom": 5, "band_gap_eV": 1.6, "magnetic_order": "none"}, "notes_on_the_results": {"notes": ["Spin–orbit coupling doesn't change the gap in r²SCAN on this structure, and so is taken not to change HSE06's."]}, "run_times": {"this_property": ["HSE06 single point with band energies (12 atoms, 36 k-points, bands at 6 k-points): 20 s on 16 vCPUs (AMD EPYC).", "r²SCAN single point (12 atoms, 36 k-points): 7 s on 4 vCPUs (AMD EPYC).", "r²SCAN single point (12 atoms, 144 k-points): 8 s on 16 vCPUs (AMD EPYC).", "r²SCAN single point with band energies (12 atoms, 36 k-points, bands at 146 k-points): 8 s on 16 vCPUs (AMD EPYC).", "r²SCAN single point with band energies (12 atoms, 36 k-points, bands at 29 k-points): 14 s on 4 vCPUs (AMD EPYC).", "r²SCAN+SOC single point with band energies (12 atoms, 36 k-points, with a search for the band edges over many further k-points): 14 s on 16 vCPUs (AMD EPYC).", "Together these used 15 vCPU-minutes.", "Of these, the runs added for a study of the band edges with spin–orbit coupling (methods run: r²SCAN, r²SCAN+SOC) used 9.4 vCPU-minutes.", "A calculation may also rest on runs that weren't added for it."]}}